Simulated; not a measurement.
{"formula": "Rb2SiSe4", "space_group": "C2/m", "property": "electric field gradients and quadrupole couplings", "method": {"name": "r²SCAN+rVV10", "program": "dft", "known_error": "In our tests on 74 crystals, 83 quadrupole couplings of various elements lay typically 10% from the measured ones, and within 25% four times in five, though small ones can be far off."}, "notes": ["The gradients are for atoms at rest. Vzz is the tensor's principal value of largest size. A coupling is the size of eQVzz/h, for the isotope's tabulated quadrupole moment Q (Stone, IAEA, INDC(NDS)-0833, 2021). A site's number counts its element's sites in the structure's order.", "The remaining notes are on the crystal's structure and ground state.", "The gap in r²SCAN+rVV10 is typically 20 to 30% too narrow, by our tests."], "caution": "Some of these results are doubtful; see the notes after them.", "values": {"sites": {"Rb1": {"Vzz_1e21_V_per_m2": -1.28, "asymmetry": 0.96, "Vzz_axis": "towards a neighbouring Se", "isotope": "87Rb", "quadrupole_coupling_size_MHz": 4.12, "highest_NQR_line_MHz": 2.36}, "Rb2": {"Vzz_1e21_V_per_m2": 0.97, "asymmetry": 0.21, "Vzz_axis": "at 44° to its shortest bond (to Se)", "isotope": "87Rb", "quadrupole_coupling_size_MHz": 3.13, "highest_NQR_line_MHz": 1.58}, "Si": {"Vzz_1e21_V_per_m2": -3.21, "asymmetry": 0.25}, "Se1": {"Vzz_1e21_V_per_m2": 26.6, "asymmetry": 0.19}, "Se2": {"Vzz_1e21_V_per_m2": 30.4, "asymmetry": 0.02}, "Se3": {"Vzz_1e21_V_per_m2": 49.7, "asymmetry": 0.85}}}, "structure": {"cell": {"a": 14.696, "b": 7.4, "c": 9.71, "beta": 121.95}, "sites": [["Rb", "4i", 0.0921, 0, 0.354], ["Rb", "4i", 0.3427, 0, 0.2122], ["Si", "4i", 0.3401, 0, 0.7907], ["Se", "4i", 0.1784, 0, 0.7576], ["Se", "4i", 0.3738, 0, 0.5951], ["Se", "8j", 0.0921, 0.2506, 0.0398]], "relaxed_in": "r²SCAN+rVV10", "starting_structure": "a calculated one, made by putting other elements into a structure from the Materials Project or the Crystallography Open Database and relaxing it with the learned potential PET-OMat"}, "ground_state": {"method": "r²SCAN+rVV10", "program": "dft", "energy_above_hull_meV_per_atom": 0, "magnetic_order": "none"}, "notes_on_the_results": {"notes": ["Where the asymmetry is near 1, Vzz's sign and axis say little."]}, "run_times": {"this_property": ["r²SCAN+rVV10 single point with electric field gradients (14 atoms, 96 k-points): 16 s on 16 vCPUs (Intel Xeon)."]}}